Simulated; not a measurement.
{"formula": "Zn3Al2S6", "space_group": "R3", "property": "infrared spectrum", "method": {"name": "r²SCAN, from the harmonic vibrations at Γ and the Born charges", "program": "dft", "known_error": "In our tests of r²SCAN on 200 measured infrared and Raman lines of 41 crystals, half of the frequencies were within 1.6% and nine in ten within 7%, soft ones worst, but no intensity was compared with a measurement."}, "notes": ["By symmetry, the optical modes are 10A + 10E, seen in both Raman and infrared spectra.", "Only a few kinds of bond are examined in naming a mode's motion, so it may also stretch others.", "The lines are at their harmonic, transverse frequencies. Stability away from Γ wasn't calculated. Intensities are areas, averaged over directions and for a mole of the formula as it's written. A relative one has the largest as 100. Brackets give the direction of the field that is absorbed. Only the main shares of the kinetic energy are given.", "The remaining notes are on the crystal's structure and ground state.", "The gap in r²SCAN is typically 20 to 30% too narrow, by our tests."], "caution": "Some of these results are doubtful; see the notes after them.", "values": {"infrared_active_lines": 20, "strongest_line_cm-1": 441, "its_intensity_km_per_mol": 940, "total_intensity_km_per_mol": 4002, "highest_polar_longitudinal_frequency_cm-1": 482, "lines": [{"frequency_cm-1": 82, "symmetry": "E (⊥ c)", "relative_intensity": 0, "raman_active": true, "kinetic_energy": "Zn 51%, S 36%"}, {"frequency_cm-1": 97, "symmetry": "E (⊥ c)", "relative_intensity": 3, "raman_active": true, "kinetic_energy": "Zn 54%, S 36%"}, {"frequency_cm-1": 110, "symmetry": "A (∥ c)", "relative_intensity": 3, "raman_active": true, "kinetic_energy": "S 45%, Zn 44%"}, {"frequency_cm-1": 116, "symmetry": "E (⊥ c)", "relative_intensity": 0, "raman_active": true, "kinetic_energy": "Zn 87%"}, {"frequency_cm-1": 121, "symmetry": "A (∥ c)", "relative_intensity": 1, "raman_active": true, "kinetic_energy": "Zn 61%, S 26%"}, {"frequency_cm-1": 177, "symmetry": "A (∥ c)", "relative_intensity": 2, "raman_active": true, "kinetic_energy": "S 66%, Zn 29%"}, {"frequency_cm-1": 194, "symmetry": "E (⊥ c)", "relative_intensity": 2, "raman_active": true, "kinetic_energy": "S 67%, Al 31%"}, {"frequency_cm-1": 220, "symmetry": "A (∥ c)", "relative_intensity": 0, "raman_active": true, "kinetic_energy": "S 42%, Zn 33%, Al 25%"}, {"frequency_cm-1": 230, "symmetry": "A (∥ c)", "relative_intensity": 27, "raman_active": true, "kinetic_energy": "S 52%, Zn 42%", "motion": "stretches Zn–S"}, {"frequency_cm-1": 261, "symmetry": "E (⊥ c)", "relative_intensity": 56, "raman_active": true, "kinetic_energy": "S 77%, Zn 20%", "motion": "stretches Zn–S"}, {"frequency_cm-1": 277, "symmetry": "E (⊥ c)", "relative_intensity": 31, "raman_active": true, "kinetic_energy": "S 76%, Zn 19%", "motion": "stretches Zn–S"}, {"frequency_cm-1": 286, "symmetry": "A (∥ c)", "relative_intensity": 6, "raman_active": true, "kinetic_energy": "S 57%, Zn 43%", "motion": "stretches Zn–S"}, {"frequency_cm-1": 308, "symmetry": "E (⊥ c)", "relative_intensity": 0, "raman_active": true, "kinetic_energy": "S 92%", "motion": "stretches Zn–S"}, {"frequency_cm-1": 343, "symmetry": "A (∥ c)", "relative_intensity": 15, "raman_active": true, "kinetic_energy": "S 94%", "motion": "stretches Zn–S"}, {"frequency_cm-1": 355, "symmetry": "E (⊥ c)", "relative_intensity": 18, "raman_active": true, "kinetic_energy": "S 81%, Zn 18%", "motion": "stretches Zn–S"}, {"frequency_cm-1": 368, "symmetry": "A (∥ c)", "relative_intensity": 1, "raman_active": true, "kinetic_energy": "S 92%", "motion": "stretches Al–S"}, {"frequency_cm-1": 417, "symmetry": "A (∥ c)", "relative_intensity": 8, "raman_active": true, "kinetic_energy": "Al 52%, S 47%", "motion": "stretches Al–S"}, {"frequency_cm-1": 425, "symmetry": "A (∥ c)", "relative_intensity": 88, "raman_active": true, "kinetic_energy": "Al 63%, S 36%", "motion": "stretches Al–S"}, {"frequency_cm-1": 430, "symmetry": "E (⊥ c)", "relative_intensity": 62, "raman_active": true, "kinetic_energy": "Al 69%, S 30%", "motion": "stretches Al–S"}, {"frequency_cm-1": 441, "symmetry": "E (⊥ c)", "relative_intensity": 100, "raman_active": true, "kinetic_energy": "Al 52%, S 48%", "motion": "stretches Al–S"}]}, "structure": {"cell": {"a": 6.558, "c": 18.353}, "sites": [["Zn", "9b", 0.005, 0.3172, 0], ["Al", "3a", 0, 0, 0.1653], ["Al", "3a", 0, 0, 0.5019], ["S", "3a", 0, 0, 0.2898], ["S", "3a", 0, 0, 0.6268], ["S", "3a", 0, 0, 0.9505], ["S", "9b", 0.0148, 0.3352, 0.1276]], "relaxed_in": "r²SCAN", "starting_structure": "a calculated one from the Materials Project"}, "ground_state": {"method": "r²SCAN", "program": "dft", "energy_above_hull_meV_per_atom": 25, "magnetic_order": "none"}, "notes_on_the_results": {"notes": ["The second strongest line, at 425 cm⁻¹, is 88% as strong as the strongest, so a small error could make them change places.", "The Born charges, as means over directions and each element's atoms, are 1.95 for Zn, 2.61 for Al and −1.84 for S. A line's dipole needn't follow from the mean Born charges, since their principal values run from −2.35 to −0.94 for S."]}, "run_times": {"this_property": ["r²SCAN DFPT Γ-point phonons, permittivity and Born charges with their ground state (11 atoms, 50 k-points, further k-points of its own for the field's response): 38 s on 16 vCPUs (Intel Xeon)."]}}